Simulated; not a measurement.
{"formula": "Ag2MgNiF6", "space_group": "Fm-3m", "property": "infrared spectrum", "method": {"name": "r²SCAN+U (U = 2.4 eV on Ni), from the harmonic vibrations at Γ and the Born charges, with those charges from Berry phases, and with the electronic permittivity in HSE06", "program": "dft", "known_error": "In our tests of r²SCAN on 200 measured infrared and Raman lines of 41 crystals, half of the frequencies were within 1.6% and nine in ten within 7%, soft ones worst, but no intensity was compared with a measurement; none of those tests was on a magnet."}, "notes": ["In our tests HSE06's electronic permittivity was 5% below the measured one in MnO, and 7 to 25% below PBEsol+U's in four oxides.", "By symmetry, the optical modes are A1g + Eg + 2T2g, seen in Raman spectra alone; 4T1u, seen in infrared spectra alone; and T1g + T2u, seen in neither.", "Only a few kinds of bond are examined in naming a mode's motion, so it may also stretch others.", "The magnetic order has less symmetry than the atoms, and the modes are averaged over its domains, so any splitting that it causes is left out.", "The lines are at their harmonic, transverse frequencies, and a negative one is imaginary. Stability away from Γ wasn't calculated. Intensities are areas, averaged over directions and for a mole of the formula as it's written. A relative one has the largest as 100, and is null where symmetry forbids the line. Only the main shares of the kinetic energy are given.", "The remaining notes are on the crystal's structure and ground state.", "In our tests on five chlorides and bromides, the gap in r²SCAN with a U was up to 1.5 eV too narrow. We have tested no fluoride, whose gap may be several eV too narrow.", "r²SCAN+U can choose the wrong magnetic order, or give one to a crystal that really has none."], "caution": "Some of these results are doubtful; see the notes after them.", "structure": {"cell": {"a": 7.862}, "sites": [["Ag", "8c", 0.25, 0.25, 0.25], ["Mg", "4a", 0, 0, 0], ["Ni", "4b", 0.5, 0.5, 0.5], ["F", "24e", 0.248, 0, 0]], "relaxed_in": "r²SCAN+U (U = 2.4 eV on Ni)", "starting_structure": "a calculated one from the Alexandria database"}, "values": {"infrared_active_lines": 4, "strongest_line_cm-1": null, "as_calculated_for_the_unstable_structure": {"strongest_line_cm-1": 528, "its_intensity_km_per_mol": 1053, "total_intensity_km_per_mol": 2220, "highest_polar_longitudinal_frequency_cm-1": 592, "lines": [{"frequency_cm-1": -123, "symmetry": "T1g", "relative_intensity": null, "raman_active": false, "kinetic_energy": "F 100%"}, {"frequency_cm-1": 54, "symmetry": "T2g", "relative_intensity": null, "raman_active": true, "kinetic_energy": "Ag 100%"}, {"frequency_cm-1": 65, "symmetry": "T1u", "relative_intensity": 34, "raman_active": false, "kinetic_energy": "Ag 47%, F 36%"}, {"frequency_cm-1": 134, "symmetry": "T2u", "relative_intensity": null, "raman_active": false, "kinetic_energy": "F 100%"}, {"frequency_cm-1": 227, "symmetry": "T1u", "relative_intensity": 72, "raman_active": false, "kinetic_energy": "F 56%, Ni 38%"}, {"frequency_cm-1": 247, "symmetry": "T2g", "relative_intensity": null, "raman_active": true, "kinetic_energy": "F 100%"}, {"frequency_cm-1": 359, "symmetry": "T1u", "relative_intensity": 4, "raman_active": false, "kinetic_energy": "Mg 61%, Ni 30%"}, {"frequency_cm-1": 419, "symmetry": "Eg", "relative_intensity": null, "raman_active": true, "kinetic_energy": "F 100%", "motion": "stretches Ni–F and Mg–F"}, {"frequency_cm-1": 528, "symmetry": "T1u", "relative_intensity": 100, "raman_active": false, "kinetic_energy": "F 71%, Mg 23%", "motion": "stretches Mg–F and Ni–F"}, {"frequency_cm-1": 567, "symmetry": "A1g", "relative_intensity": null, "raman_active": true, "kinetic_energy": "F 100%", "motion": "stretches Ni–F and Mg–F"}]}}, "ground_state": {"method": "r²SCAN+U", "program": "dft", "energy_above_hull_meV_per_atom": 24, "magnetic_order": "antiferromagnetic"}, "notes_on_the_results": {"notes": ["No line or strength counts as a value, since the structure is unstable.", "The Born charges, as means over directions and each element's atoms, are 1.48 for Ag, 2.15 for Mg, 2.06 for Ni and −1.19 for F. A flat surface's strongest phonon polariton, at which the permittivity is −1, lies at 572 cm⁻¹.", "An imaginary frequency means that in r²SCAN+U the crystal would distort along that vibration. Moving the atoms along the vibration at 123i cm⁻¹ would lower the space group to I4/m, R-3 or C2/m, or further, depending on how its components are combined."]}, "run_times": {"this_property": ["r²SCAN+U finite-difference Γ-point phonons with their ground state (20 atoms, 64 k-points, spin-polarised): 4.5 min on 16 vCPUs (Intel Xeon).", "r²SCAN+U single point with Berry-phase polarisation, 5 runs (20 atoms, 144 k-points, spin-polarised): 54 to 80 s each on 4 vCPUs (Intel Xeon), summing to 6.2 min.", "r²SCAN+U single point with Berry-phase polarisation, 8 runs (20 atoms, 144 k-points, spin-polarised): 13 to 81 s each on 16 vCPUs, summing to 5.4 min.", "HSE06 single point (20 atoms, 36 k-points, spin-polarised): 71 s on 16 vCPUs (Intel Xeon).", "HSE06 DFPT permittivity and Born charges with their ground state (20 atoms, 36 k-points, further k-points of its own for the field's response, spin-polarised): 6.7 min on 32 vCPUs (Intel Xeon).", "Together these used 7.0 vCPU-hours."]}}